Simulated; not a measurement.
{"formula": "CsErS2", "space_group": "R-3m", "property": "effective masses", "method": {"name": "r²SCAN+rVV10 without spin–orbit coupling or phonons, as the bare bands' conductivity masses, averaged over each edge's carriers at 300 K", "program": "Our DFT code and BoltzTraP2 26.3.1", "known_error": "We have no test with 4f electrons in the core, and in our tests against HSE06 with spin–orbit coupling, r²SCAN's mean masses were 8% off for the electrons of 12 semiconductors and 13% off for the holes of nine, which were mostly too light."}, "notes": ["A carrier's mass is the harmonic mean over directions.", "The distance to the next band is the least at one k-point, among the states within 0.1 eV of the edge.", "Real 4f levels, which are left out, can lie within the gap, and then take the place of a band edge.", "Spin–orbit coupling splits a degenerate valence top, and can make the holes' density-of-states mass lighter.", "Coordinates of k are in the reciprocal axes of the conventional cell.", "The remaining notes are on the crystal's structure and ground state.", "Er is calculated as trivalent, with its 4f electrons held in the core, so their moment and levels are left out. Its PAW file is pslibrary's, regenerated with an added f projector that was set by agreement with VASP.", "The gap in r²SCAN+rVV10 is usually too narrow, but the 4f levels that are left out, above all Pr's and Tb's, can really lie inside a wide gap, and make the real one narrower still."], "values": {"electron_mass_mₑ": 0.46, "electron_masses_by_direction_mₑ": {"in the ab plane": 0.43, "along c": 0.55}, "electron_density_of_states_mass_mₑ": 1.1, "effective_density_of_conduction_states_at_300_K_per_cm3": 3e+19, "conduction_bottom_at": "zone-boundary point k = (0, 0.5, 1)", "distance_to_the_next_conduction_band_eV": 2.01, "hole_mass_mₑ": 0.91, "hole_masses_by_direction_mₑ": {"in the ab plane": 0.65, "along c": 4.9}, "hole_density_of_states_mass_mₑ": 1.9, "effective_density_of_valence_states_at_300_K_per_cm3": 6.4e+19, "valence_top_at": "Γ", "distance_to_the_next_valence_band_eV": 0.0}, "structure": {"cell": {"a": 4.014, "c": 24.019}, "sites": [["Cs", "3a", 0, 0, 0], ["Er", "3b", 0, 0, 0.5], ["S", "6c", 0, 0, 0.2272]], "relaxed_in": "r²SCAN+rVV10", "starting_structure": "a calculated one from the Materials Project"}, "ground_state": {"method": "r²SCAN+rVV10", "program": "our DFT code", "energy_above_hull_meV_per_atom": 0, "magnetic_order_without_4f_moments": "none"}, "notes_on_the_results": {"notes": ["Two bands meet at the valence top."]}, "run_times": {"this_property": ["Our DFT code, r²SCAN+rVV10 single point with band energies, 6 runs (4 atoms, 100 k-points): from 7 s (bands at 58 k-points) to 13 s (bands at 234 k-points) on 4 vCPUs (AMD EPYC), summing to 62 s.", "BoltzTraP2, band interpolation and Boltzmann transport (4 atoms, 4 bands, 599 irreducible k-points): 45 s on 4 vCPUs (AMD EPYC).", "Together these used 7.1 vCPU-minutes."]}}